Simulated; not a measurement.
{"formula": "MgHf6In", "space_group": "P4/mmm", "property": "plasma frequency and Fermi velocity", "method": {"name": "r²SCAN", "program": "The DFT code and BoltzTraP2 26.3.1", "known_error": "In our tests on 28 metals, its plasma frequencies missed the measured ones by 13% in the median and were mostly too high, most of all in the magnets Fe and FeSn, at 1.7 and 2.6 times the measured."}, "notes": ["BoltzTraP2 interpolated the bands from 288 irreducible k-points. The sums over the Fermi surface are at 300 K, without spin–orbit coupling. The plasma frequency is Drude's, unscreened. All electrons are taken to have one mean free path λ, which isn't calculated. Correlations that make electrons heavier are left out."], "values": {"plasma_frequency_eV": 2.57, "rms_fermi_velocity_1e5_m_per_s": 2.41, "resistivity_times_mean_free_path_1e-16_ohm_m2": 19.9, "lowest_plasma_frequency_eV": 2.55, "highest_plasma_frequency_eV": 2.62, "resistivity_times_mean_free_path_along_best_axis_1e-16_ohm_m2": 19.8, "resistivity_times_mean_free_path_along_worst_axis_1e-16_ohm_m2": 20.0}, "structure": {"cell": {"a": 4.416, "c": 8.831}, "sites": [["Mg", "1a", 0, 0, 0], ["Hf", "1c", 0.5, 0.5, 0], ["Hf", "1d", 0.5, 0.5, 0.5], ["Hf", "4i", 0, 0.5, 0.25], ["In", "1b", 0, 0, 0.5]], "relaxed_in": "r²SCAN", "starting_structure": "a calculated one from the Alexandria database"}, "ground_state": {"method": "r²SCAN", "program": "dft", "energy_above_hull_meV_per_atom": 51, "magnetic_order": "none"}, "notes_on_the_results": {"notes": ["The plasma frequency is 2.55 eV in the ab plane and 2.62 along c, with a root mean square of 2.57. On their own k-mesh, these sums have 0.94 states per eV and atom at the Fermi level.", "The resistivity times λ is 19.8 × 10⁻¹⁶ Ω m² in the ab plane and 20.0 along c, with a harmonic mean of 19.9."]}, "run_times": {"this_property": ["r²SCAN single point with band energies, 2 runs (8 atoms, 294 k-points): 16 s (bands at 56 k-points) and 54 s (bands at 126 k-points) on 4 vCPUs.", "r²SCAN single point with band energies, 3 runs (8 atoms, 294 k-points): from 11 s (bands at 288 k-points) to 20 s (bands at 320 k-points) on 16 vCPUs, summing to 44 s.", "BoltzTraP2, band interpolation and Boltzmann transport, 3 runs (8 atoms): from 3 s (6 bands, 56 irreducible k-points) to 3 s (7 bands, 288 irreducible k-points) on 4 vCPUs, summing to 9 s.", "Together these used 17 vCPU-minutes."]}}